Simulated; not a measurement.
{"formula": "C12H12Cu2N2O10", "space_group": "P-1", "property": "refractive index and optical absorption", "method": {"name": "r²SCAN+rVV10 by independent particles, moved to HSE06's gap, without excitons, local fields, phonons or spin–orbit coupling", "program": "dft", "known_error": "We have no test on magnets, and in our tests on 54 other crystals with direct gaps over 1.2 eV, it missed the refractive index measured below the gap by 3% on average."}, "notes": ["In a magnet one shift for all transitions is crude, and those within an ion's own shell, which colour many such crystals, are missing. Local fields, which are strong in a molecule or a molecular ion, would lower the index most along its bonds, and can halve the birefringence, though they hardly changed a carbonate's.", "The onsets share the error of HSE06's gap. In our tests on nine magnetic oxides of copper, HSE06's gap was always wider than the measured one, by 1.4 eV on average.", "Coordinates of k are in the reciprocal axes of the conventional cell.", "The remaining notes are on the crystal's structure and ground state.", "r²SCAN binds monovalent Cu in oxides too weakly against divalent Cu and the metal, by about 0.1 eV for each Cu atom in our test against measurement. So it makes Cu₂O unstable against CuO and Cu, though the real one is stable.", "Without a U, the gap in r²SCAN+rVV10 of a compound with moments on an open d shell can be several times too narrow.", "r²SCAN+rVV10 can choose the wrong magnetic order, or give one to a crystal that really has none."], "structure": {"cell": {"a": 6.127, "b": 6.66, "c": 9.492, "alpha": 98.82, "beta": 92.91, "gamma": 118.29}, "sites": [["N", "2i", 0.1514, 0.3578, 0.3969], ["H", "2i", 0.2616, 1.0324, 1.0026], ["H", "2i", 0.2632, 0.7056, 1.0253], ["H", "2i", 0.2594, 0.2022, 0.7557], ["H", "2i", 0.3434, 0.9268, 0.8658], ["H", "2i", 0.2515, 0.481, 0.9493], ["H", "2i", 0.422, 0.0863, 0.5427], ["Cu", "2i", 0.1508, 0.4189, 0.2028], ["C", "2i", 0.0626, 0.4307, 0.51], ["C", "2i", 0.0995, 0.3695, 0.6459], ["C", "2i", 0.2311, 0.2447, 0.6529], ["C", "2i", 0.2752, 0.2381, 0.4069], ["C", "2i", 0.3199, 0.18, 0.5353], ["C", "2i", 0.367, 0.1736, 0.2745], ["O", "2i", 0.0258, 0.4196, 0.7648], ["O", "2i", 0.2185, 0.8893, 0.9333], ["O", "2i", 0.2973, 0.5801, 0.0443], ["O", "2i", 0.3187, 0.2403, 0.162], ["O", "2i", 0.484, 0.0645, 0.276]], "relaxed_in": "r²SCAN+rVV10", "starting_structure": "a measured one from the Crystallography Open Database"}, "values": {"refractive_index_at_long_wavelengths": 1.95, "electronic_permittivity": 3.82, "refractive_index_at_589_nm": 2.1, "refractive_index_at_589_nm_by_polarisation": {"at 57° from a": 1.57, "at 15° from c": 2.13, "at 34° from a": 2.48}, "birefringence_at_long_wavelengths": 0.693, "birefringence_at_589_nm": 0.911, "abbe_number": null, "onset_of_direct_absorption_at_1_per_μm_eV": 2.94, "onset_above_band_gap_eV": 0.4, "onset_of_direct_absorption_at_10_per_μm_eV": 2.98, "direct_absorption_at_589_nm_per_μm": 0, "efficiency_of_an_ideal_solar_cell_0.5_μm_thick_by_direct_absorption_percent": 6.3}, "ground_state": {"method": "r²SCAN+rVV10", "program": "dft", "energy_above_hull_meV_per_atom": 154, "magnetic_order": "antiferromagnetic"}, "notes_on_the_results": {"notes": ["Every transition is moved up by 1.03 eV, which makes the least direct gap 2.54 eV, as in HSE06. That is also its band gap.", "The transition across r²SCAN+rVV10's least direct gap, at the zone-boundary point k = (0, 0, 0.5), is weak: its Kane energy 2|p|²/m is 0.02 eV, as a mean over polarisations. The first transition at that point whose mean Kane energy is 1 eV or more lies 0.45 eV higher.", "Direct absorption that is under 1 per μm, but can still matter in a thick piece, begins at the least direct gap of 2.54 eV.", "Some polarisation reaches 1 per μm at 2.93 eV, and each has done so by 3.27 eV. But they don't all reach it at once until 3.49 eV.", "Up to 10 eV, the mean ε₂, smoothed by 0.1 eV, has 5 peaks, of which the lowest in energy and the most prominent are 3.2 at 3.1 eV, 4.0 at 4.6 eV, 2.6 at 5.6 eV and 1.6 at 8.1 eV.", "The mean index rises by 0.1824 from 656 to 486 nm, for an Abbe number of 6.0, which doesn't count, since the crystal absorbs at or near those wavelengths.", "Sunlight (AM1.5G) offers 5.8 mA/cm² above the band gap of 2.54 eV, of which a film 500 nm thick on a mirror, with no reflection at its front, absorbs 3.1. With only the radiative loss of a perfect absorber with that gap, a film's efficiency would be 6.3%.", "The remaining notes are on the crystal's structure and ground state.", "Its volume ends 7% smaller than in the measured structure from which it began. The calculation leaves out thermal and zero-point expansion."]}, "run_times": {"this_property": ["HSE06 single point with band energies (38 atoms, 24 k-points, bands at 4 k-points, spin-polarised): 90 s on 16 vCPUs (Intel Xeon).", "r²SCAN+rVV10 single point with independent-particle optics (38 atoms, 144 k-points, 170 bands, k·p interpolation between the k-points, spin-polarised): 1.9 min on 16 vCPUs (AMD EPYC).", "r²SCAN+rVV10 single point with independent-particle optics (38 atoms, 144 k-points, 1 k-point for the optics, 49 empty bands, spin-polarised): 3.8 min on 16 vCPUs (Intel Xeon).", "Together these used 1.9 vCPU-hours."]}}